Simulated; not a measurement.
{"material": "amorphous Zr₅₈Hf₄₂ oxide", "family": "amorphous high-κ oxides", "design": {"base": "Zr", "second": "Hf", "second_percent": 42, "third": null, "third_percent": 0, "fourth": null, "fourth_percent": 0, "nitrogen": 0}, "nominal_atomic_percent": {"Hf": 14.0, "O": 66.67, "Zr": 19.33}, "method": "The learned potential PET-MAD-S 1.6 cooled 6 melts of about 100 atoms (starting temperature 4200 to 4500 K) at 93 to 290 K/ps, with its pressure corrected to DFT's, to 45% of their starting temperature, and then to 300 K in a few ps. r²SCAN+rVV10 then relaxed each glass's atoms and volume at 0 K. Springs kept the hot anions from pairing. So fast a quench leaves more disorder than a real glass has, and the composition may really crystallise or unmix. VASP then calculated the cells in r²SCAN+rVV10 at one k-point, without spin. A cell counts as relaxed if no force is over 0.15 eV/Å. A learned potential proposes how the ions follow a strain or a field, and directions in which it slides are pinned. That can leave one cell's modulus a fifth too high. The moduli are Voigt's averages, an upper bound. Neighbours are counted within 1.32 times the cation's usual distance to its three nearest anions, and their means are over the cations. The mean bond length averages each kind of bond's median. The formation energy is from the elements' crystals and molecules, whose runs had their own cutoff and k-meshes, with no correction. The electrons' responses are plain r²SCAN's. The spectrum is of independent electrons on a finer mesh, with the empty bands raised by HSE06's shift. Tauc's line is fitted where α is 30,000 to 200,000 per cm, and no gap is given where it ends well below the cells' lowest transitions. The index is at 633 nm, from ε∞ in a finite field, with that spectrum's dispersion.", "check_against_measurements": {"summary": "Against measurements on dense films and bulk glasses of oxides and oxynitrides, this method's mean error, and its root-mean-square error in a change, were: density 1% low and 5% (45 cases); Young's modulus 18% low and 21% (29 cases); index 1% high and 3% (34 cases); dielectric constant κ 3% low and 37% (76 cases); Tauc gap 13% low and 23% (31 cases, and 1 with no value). Over amorphous materials of all sorts, they were 1% high and 2% for 50 bond lengths, and 1% high and 13% for 53 coordination numbers. No formation energy or thermal conductivity was compared.", "properties": {"density": {"bar": "met", "least_change_taken_as_resolved": "12%"}, "Young's modulus": {"bar": "missed, with an error in a change of 21% (23% among films), against a bar of 11% and 64% for predicting no change", "least_change_taken_as_resolved": "26%"}, "refractive index": {"bar": "missed, with an error in a change of 4.1% among films, against a bar of 3.5% and 19% for predicting no change", "least_change_taken_as_resolved": "7%"}, "dielectric constant κ": {"bar": "missed, with an error in a change of 37% (45% among films), against a bar of 15% and 90% for predicting no change", "least_change_taken_as_resolved": "57%"}, "Tauc gap": {"bar": "missed, with an error in a change of 23%, against a bar of 9% and 39% for predicting no change", "least_change_taken_as_resolved": "26%"}, "mean bond length": {"bar": "missed, with an error in a change of 2.7% among films, against a bar of 2% and 22% for predicting no change", "least_change_taken_as_resolved": "4%"}, "mean coordination number": {"bar": "missed, with an error in a change of 13% (15% among films), against a bar of 10% and 69% for predicting no change", "least_change_taken_as_resolved": "17%"}}}, "known_limit": "In the comparison with measurements, five of nine films with much La or Zr had a calculated κ of 1.6 to 1.8 times the measured one, though two of LaLuO₃ had a third too little. So a rise in κ that comes from adding either may not be real.", "density_g_per_cm3": {"mean": 7.185, "standard_error": 0.072, "cells": 6}, "youngs_modulus_gpa": {"mean": 140.994, "standard_error": 6.774, "cells": 6}, "refractive_index": {"mean": 2.17, "standard_error": 0.013, "cells": 4}, "static_dielectric_constant": {"mean": 23.322, "standard_error": 0.677, "cells": 4}, "tauc_gap_ev": {"mean": 5.136, "standard_error": 0.057, "cells": 4}, "mean_coordination": {"mean": 6.55, "standard_error": 0.099, "cells": 6}, "mean_bond_length_angstrom": {"mean": 2.129, "standard_error": 0.007, "cells": 6}, "formation_energy_ev_per_atom": {"mean": -3.685, "standard_error": 0.003, "cells": 6}, "reuss_lower_bound_on_youngs_modulus_gpa": 123.229, "neighbours": {"Hf": {"O": {"number": 6.488, "median_distance_angstrom": 2.109}}, "O": {"Hf": {"number": 1.362, "median_distance_angstrom": 2.109}, "Zr": {"number": 1.912, "median_distance_angstrom": 2.143}}, "Zr": {"O": {"number": 6.595, "median_distance_angstrom": 2.143}}}, "spectrum": {"note": "Near and below the gap it includes the defect states that so fast a quench leaves.", "photon_energy_ev": [4.1, 4.6, 5.1, 5.6, 6.1, 6.6, 7.1, 7.6, 8.1], "epsilon_2": [0.0, 0.001, 0.026, 0.385, 1.434, 3.088, 4.534, 5.528, 5.941]}, "notes_on_the_results": {"remarks": ["1 of the 6 melts showed Bragg peaks at first, and ended amorphous only when cooled again, faster.", "HSE06's highest filled and lowest empty levels at Γ, which may be a defect's, lie 5.11, 5.16, 4.79, 4.66 eV apart in the cells. It puts the six levels on each side of the gap 1.13 eV further apart, on average, than r²SCAN does.", "Tauc's line is fitted to the cells' mean r²SCAN spectrum of independent electrons, raised by that much, where α is 30,000 to 200,000 cm⁻¹. α first reaches 10,000 cm⁻¹ at 5.30 eV and 100,000 cm⁻¹ at 5.90 eV.", "The cells' own indices are 2.186, 2.132, 2.181, 2.180, and those cells' mean density is 7.251 g/cm³."]}, "run_times": ["melt and quench on the learned potential PET-MAD-S 1.6 (with VASP's single points, to correct its pressure), 6 runs (99 to 102 atoms): 5,641 to 10,044 s each on 4 vCPUs (AMD EPYC, Intel Xeon).", "r²SCAN+rVV10 relaxation in VASP, 6 runs (99 to 102 atoms): 300 to 795 s each on 16 vCPUs (AMD EPYC, Intel Xeon).", "r²SCAN response to a field in VASP, 4 runs (99 to 102 atoms): 1,273 to 2,309 s each on 16 vCPUs (AMD EPYC).", "r²SCAN+rVV10 force constants in VASP, 4 runs (99 to 102 atoms): 419 to 910 s each on 16 vCPUs (AMD EPYC, Intel Xeon).", "r²SCAN+rVV10 elastic constants in VASP, 6 runs (99 to 102 atoms): 791 to 1,302 s each on 16 vCPUs (AMD EPYC, Intel Xeon).", "HSE06 levels in VASP, 4 runs (99 to 102 atoms): 243 to 324 s each on 16 vCPUs (AMD EPYC).", "r²SCAN optical spectrum in VASP, 4 runs (99 to 102 atoms): 589 to 1,066 s each on 16 vCPUs (AMD EPYC, Intel Xeon)."]}